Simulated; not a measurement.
{"formula": "MgWO4", "space_group": "P2/c", "property": "point defect", "of": {"defect": "Nb on W's site"}, "method": {"name": "DD-RSH-CAM supercell at one k-point, with the atoms held where r²SCAN left them after a search in PBEsol, and corrected for its size", "program": "VASP 6.6.1, with our DFT code for the band gap and the permittivities, and pydefect 0.10.1 for the correction", "known_error": "Four deep acceptors' levels were 0.4 to 1.2 eV deeper than measured."}, "notes": ["Charges from +3 to −1 were calculated, in a supercell of 96 atoms whose images lie 11.0 Å apart. There, at one mean-value k-point, away from Γ, VASP relaxed 14 defect structures with PBEsol, and then, with r²SCAN, the best at each charge that the defect held. A relaxation stops, often at its first step in the second functional, once it is predicted to gain under 4 meV more in the first or 8 meV in the second, and that gain is counted. One that runs out of steps may have up to 50 meV left. The size correction (after Kumagai and Oba) uses a static permittivity of 10.9 to 18.2 by axis.", "Where Nb has a partly filled d or f shell, its levels are less sure, since its structures and spins are r²SCAN's, and a hybrid too can misplace such a shell.", "This Nb has no valence electron left to give once the defect's charge is −1, so at +3 the further holes are on the host's atoms, some of which may have formed a new bond. Only the nearest neighbours are listed, so longer bonds may be left out.", "The remaining notes are on the crystal's structure and ground state.", "In a wide-gap oxide of Ti, V, Nb, Ta, Mo or W, the gap in r²SCAN is typically 0 to 15% below the measured edge of absorption, by our tests."], "caution": "Some of these results are doubtful; see the notes after them.", "structure": {"cell": {"a": 4.685, "b": 5.687, "c": 4.923, "beta": 90.5}, "sites": [["Mg", "2e", 0, 0.1713, 0.25], ["W", "2f", 0.5, 0.6827, 0.25], ["O", "4g", 0.243, 0.1229, 0.5995], ["O", "4g", 0.284, 0.3926, 0.0633]], "relaxed_in": "r²SCAN", "starting_structure": "a measured one from the Crystallography Open Database"}, "values": {"host_band_gap_eV": 6.16, "stable_charges": null, "transition_levels": [{"charges": "+3/0", "above_valence_band_eV": null, "below_conduction_band_eV": null}, {"charges": "0/-1", "above_valence_band_eV": 2.16, "below_conduction_band_eV": 4.0}]}, "ground_state": {"method": "r²SCAN", "program": "our DFT code", "energy_above_hull_meV_per_atom": 0, "magnetic_order": "none"}, "notes_on_the_results": {"notes": ["VASP then ran DD-RSH-CAM on five of the defect's structures and on the perfect cell, with the atoms held. Those are the states that were stable in r²SCAN or might become so, and the hybrid hasn't tested any other charge. The valence-band top is the perfect cell's highest level, moved by r²SCAN's step from its k-point to the true top, and the gap of 6.2 eV is DD-RSH-CAM's by our DFT code. These values leave out spin–orbit coupling, which narrows the ground state's gap by 0.02 eV. DD-RSH-CAM's share of exact exchange falls from 100% at short range to 24% at long range, which is the inverse of the crystal's electronic permittivity, and is half way between at 0.3 Å. Where a band edge is made of d levels whose shell isn't full, DD-RSH-CAM's gap can be far too wide: by 1 to 3 eV in the monoxides from MnO to NiO (Liu et al., 2020, J. Phys.: Condens. Matter 32, 015502). In our tests it is 0.7 eV too wide in TiO₂, whose shell is empty, and in LiCoO₂, whose cobalt has no moment, it is 6.5 eV where HSE06 gives 4.2.", "The study in r²SCAN has these doubts. The closed shell at a charge of +1 came out unstable beside a stable open one, from whose structure it wasn't started. So a lower form or spin of it may have been missed, and its energy and levels aren't settled. The hybrid ran only on its structures, so a level beside a charge of +1 isn't settled here either.", "As the Fermi level rises through the gap, the defect's charge seems to go from +3 to 0, then −1. (+3/0) isn't settled, and came out 1.43 eV above the valence-band top and 4.73 eV below the conduction-band bottom. It takes more than one electron at once (negative U), and there the charge +2 lies 0.19 eV higher and +1 lies 0.72 eV higher. (0/−1) lies 2.16 eV above the valence-band top and 4.00 eV below the conduction-band bottom.", "Counting from the valence-band top, the study from r²SCAN's energies, in HSE06's gap of 4.8 eV, has (+3/0) at 0.53 eV; (0/−1) at 1.15 eV. That puts (+3/0) 4.32 eV and (0/−1) 3.70 eV below HSE06's conduction-band bottom. Not all of that study's levels are settled.", "At a charge of −1, it has 6 O at 1.85 to 2.24 Å, where W had 6 O at 1.79 to 2.14 Å. At a charge of 0, with one unpaired electron and 73% of the atoms' spin on one O, it has 6 O at 1.85 to 2.25 Å, where W had 6 O at 1.79 to 2.14 Å. At a charge of +3, it has 5 O at 1.86 to 2.12 Å, where W had 6 O at 1.79 to 2.14 Å (of which 1 O is now 2.28 Å away), and lies 0.5 Å off the site, and one O atom has moved 1.7 Å off its site.", "At a charge of +2, DD-RSH-CAM leaves a force of 2.5 eV/Å, net of any in the perfect cell, on an atom of a localised state that misses being stable by 0.19 eV, so that state might gain up to some tenths of an eV by relaxing.", "The remaining notes are on the crystal's structure and ground state.", "Only estimates put some other structures of this formula higher, so one may still be lower. They rest partly on a stored DFT result in our DFT code's r²SCAN, and partly on a structure that a learned potential relaxed, and DFT didn't."]}, "run_times": {"this_property": ["Our DFT code, r²SCAN DFPT permittivity and Born charges with their ground state (12 atoms, 72 k-points, further k-points of its own for the field's response): 17 s on 4 vCPUs (Intel Xeon 6975P-C).", "Our DFT code, RPA@r²SCAN dielectric matrix at one q-point with its ground state (12 atoms, 4 k-points, 1,177 empty bands, 150 eV screening cutoff): 17 s on 16 vCPUs (AMD EPYC).", "Our DFT code, DD-RSH-CAM single point (12 atoms, 48 k-points): 25 s on 16 vCPUs (AMD EPYC).", "Our DFT code, DD-RSH-CAM's screened stand-in single point with band energies (12 atoms, 48 k-points, bands at 4 k-points): 41 s on 16 vCPUs (AMD EPYC).", "Our DFT code, r²SCAN single point (12 atoms, 72 k-points): 5 s on 4 vCPUs (AMD EPYC).", "Our DFT code, HSE06 single point with band energies (12 atoms, 48 k-points, bands at 4 k-points): 36 s on 16 vCPUs (AMD EPYC).", "Our DFT code, r²SCAN single point with band energies (12 atoms, 160 k-points, bands at 4 k-points): 8 s on 4 vCPUs (AMD EPYC).", "Our DFT code, r²SCAN DFPT Γ-point phonons, permittivity and Born charges with their ground state (12 atoms, 72 k-points, further k-points of its own for the field's response): 18 s on 16 vCPUs (AMD EPYC).", "pydefect, finite-size charge corrections, 19 runs: 2 to 3 s each on 4 vCPUs (AMD EPYC), summing to 46 s.", "Its runs, timed or not, include those on the perfect crystal, and the semilocal search for the defect's structures."]}}